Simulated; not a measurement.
{"formula": "C12H20N14Ni", "space_group": "P-1", "property": "orbital make-up of the electronic states", "method": {"name": "r²SCAN+rVV10, with Löwdin's projections of the states", "program": "our DFT code", "known_error": "In our tests on 61 crystals, our DFT code and VASP agreed within 0.05 eV on a centre and 1 point on a share nine times in ten, but another choice of orbitals often changes a share by 10 to 60% of itself, and typically moves a centre by 0.1 eV, or by 0.3 for an early metal's d and 0.7 for a metal's p."}, "notes": ["Our DFT code projects the states on free atoms' orbitals, made orthogonal by Löwdin's method, and our own script averages over energy, so counts and shares are approximate.", "A shell's centre is the mean energy of the middle 80% of its filled states, over all its element's atoms, and its marks are the means around their 10% and 90% points. Its count includes its share of the bonds, so a formally empty shell has one too.", "Energies are from the valence-band top, and states are counted down to −12 eV. A shell may have gaps between its marks, so its centre is a mean and needn't be a level. Weight in a distant band can pull a mark far out, and the centre too.", "The shares of the highest filled and the lowest empty state are means over any states that are degenerate with them. Those within 0.3 eV can differ, since a flatter band nearby can outweigh that state.", "The rest of the states lies in shells that aren't named, such as most elements' outer s, or in no orbital, as between the atoms. Most metals' empty p shells aren't projected on, so their neighbours' counts and shares take in part of that weight.", "The remaining notes are on the crystal's structure and ground state.", "r²SCAN makes azides too stable beside N₂. So an azide can seem stable though the real one would release energy by giving off N₂.", "Without a U, the gap in r²SCAN+rVV10 of a compound with moments on an open d shell can be several times too narrow.", "r²SCAN+rVV10 can choose the wrong magnetic order, or give one to a crystal that really has none."], "caution": "Some of these results are doubtful; see the notes after them.", "values": {"filled_shells": {"Ni 3d": {"electrons_per_atom": 8.3, "centre_eV": -1.62, "lower_mark_eV": -4.4, "upper_mark_eV": -0.2}, "C 2p": {"electrons_per_atom": 2.6, "centre_eV": -6.31, "lower_mark_eV": -10.3, "upper_mark_eV": -4.0}, "N 2p": {"electrons_per_atom": 3.5, "centre_eV": -4.92, "lower_mark_eV": -9.3, "upper_mark_eV": -0.7}, "H 1s": {"electrons_per_atom": 0.6, "centre_eV": -6.68, "lower_mark_eV": -11.1, "upper_mark_eV": -2.8}}, "shares_within_0.3_eV_of_the_valence_band_top_percent": {"N 2p": 49, "Ni 3d": 40, "C 2p": 4, "H 1s": 2, "the rest": 6}, "shares_within_0.3_eV_of_the_conduction_band_bottom_percent": {"N 2p": 51, "C 2p": 36, "H 1s": 7, "Ni 3d": 1, "the rest": 5}, "shares_of_the_highest_filled_state_percent": {"N 2p": 59, "Ni 3d": 29, "C 2p": 4, "H 1s": 1, "the rest": 8}, "shares_of_the_lowest_empty_state_percent": {"N 2p": 48, "C 2p": 37, "H 1s": 9, "the rest": 6}, "other_spins_edge_below_the_valence_band_top_eV": 0.03, "other_spins_edge_above_the_conduction_band_bottom_eV": 0.02, "top_and_bottom_have_opposite_spins": false}, "structure": {"cell": {"a": 7.137, "b": 7.692, "c": 8.059, "alpha": 97, "beta": 102.28, "gamma": 111.88}, "sites": [["Ni", "1a", 0, 0, 0], ["C", "2i", 0.0818, 0.6204, 0.851], ["C", "2i", 0.2731, 0.5715, 0.918], ["C", "2i", 0.3058, 0.8483, 0.0827], ["C", "2i", 0.3721, 0.2907, 0.3499], ["C", "2i", 0.3879, 0.0305, 0.2106], ["C", "2i", 0.4203, 0.7207, 0.5541], ["N", "2i", 0.0218, 0.7907, 0.4128], ["N", "2i", 0.0647, 0.1552, 0.694], ["N", "2i", 0.1195, 0.7934, 0.9773], ["N", "2i", 0.1533, 0.1009, 0.8047], ["N", "2i", 0.2754, 0.1299, 0.197], ["N", "2i", 0.4054, 0.7317, 0.0683], ["N", "2i", 0.4384, 0.9009, 0.6546], ["H", "2i", 0.0664, 0.4974, 0.1562], ["H", "2i", 0.069, 0.6519, 0.7212], ["H", "2i", 0.2275, 0.4348, 0.9586], ["H", "2i", 0.263, 0.2731, 0.4302], ["H", "2i", 0.2783, 0.6001, 0.5559], ["H", "2i", 0.3583, 0.5655, 0.8217], ["H", "2i", 0.3164, 0.9405, 0.6425], ["H", "2i", 0.3987, 0.4264, 0.309], ["H", "2i", 0.4105, 0.7291, 0.4185], ["H", "2i", 0.4325, 0.2177, 0.8896]], "relaxed_in": "r²SCAN+rVV10", "starting_structure": "a measured one from the Crystallography Open Database"}, "ground_state": {"method": "r²SCAN+rVV10", "program": "our DFT code", "energy_above_hull_meV_per_atom": 217, "magnetic_order": "ferromagnetic", "kind_of_order_is_decided_in_this_method": false}, "notes_on_the_results": {"notes": ["What a shell has below the lowest energy that is counted, as in the 2s bands of N, O and F, is left out, so its count can be short. That limit may run through a band here, so the marks and centres of C 2p and H 1s may depend on it.", "The remaining notes are on the crystal's structure and ground state.", "Its volume ends 6% smaller than in the measured structure from which it began. The calculation leaves out thermal and zero-point expansion.", "The magnetic order is undecided, since the lowest states are too close to rank with confidence. The spins lie 7.1 Å or more apart and hardly couple, so they would be paramagnetic at all but the lowest temperatures.", "The gap depends on the order: in r²SCAN+rVV10 and on the same k-points, another state, with opposed spins and no net moment, has a gap that is 0.09 eV wider."]}, "run_times": {"this_property": ["Our DFT code, r²SCAN+rVV10 single point with density of states (47 atoms, 4×4×4 k-mesh, 576-point k-mesh for the density of states, spin-polarised): 3.6 min on 16 vCPUs (Intel Xeon)."]}}